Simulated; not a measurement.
{"material": "amorphous SiO₂/largely crystalline HfO₂ with an oxide layer of 75% Al and 25% Ga", "family": "dipole layers between amorphous silica and largely crystalline hafnia", "design": {"dopant": "Ga", "codopant": "Al", "share": 75}, "added_cations_1e14_per_cm2": {"Al": 5.44, "Ga": 1.81}, "method": "Learned potentials made this structure. NEP89 quenched the two films, and PET-MAD relaxed them, and then, with every mass set to 25 u, melted the middle of the stack at 5000 K, held it at 3200 K for 4.5 ps, cooled it to 1400 K in 9 ps and then to 100 K, and relaxed it. r²SCAN at 500 eV (PAW, Γ point, dipole correction) then relaxed it for up to 12 steps, towards 0.12 eV/Å. Atoms tagged 0 stayed where the potentials put them, and those tagged 2 moved as one body. The undoped stacks' and crystalline oxides' values were calculated beforehand in the DFT code, with the same PAW files. A threshold shift is the vacuum step of a blank, which is the same stack with a layer of HfO₂, less this stack's.", "check_against_measurements": "This method missed its check: for six elements, differences between mean shifts were 0.32 V off, where 0.25 was allowed and predicting no change gives 0.44. That supports a large change's direction, and not its size. The other quantities are unchecked. Measured with Al alone, in other stacks: +40 mV for each 10¹⁴/cm² (Suarez-Segovia et al., IEEE Electron Device Letters), and +0.12 V for 0.56 nm of its oxide (Zheng et al., IEEE Transactions on Electron Devices, 2022). No measured shift was compared for Ga.", "limits": "There is no silicon channel, gate metal or fixed charge, and the layer was put at the interface by hand. The potentials have no explicit long-range electrostatics. PET-MAD's energies favour large dipoles more than r²SCAN's do, so it probably exaggerates differences between layers. The slab's free faces can set its gap. The melt's height is fixed by an assumed volume for each oxide, which the added thickness mostly repeats.", "note": "This is one small glass. Its step scatters from glass to glass by 0.6 to 1.2 V, depending on the layer, so only the mean of many is a prediction. A state's shares are as the DFT code divides it among the atoms, and another division would give other shares.", "zero_of_the_shifts": "The blank only adds HfO₂ to HfO₂, which should shift nothing, yet its vacuum step lies 0.26 ± 0.05 V from that of the stack with no layer, for an unknown cause. So the zero of these shifts is unsure by about that much, and those from the blank were mostly more negative than the measured ones.", "threshold_shift_of_all_cells_V": {"mean": 0.193, "standard_error": 0.076, "cells": 128, "mean_from_the_stack_with_no_layer": 0.458}, "r2SCAN": {"vacuum_step_hafnia_less_silica_eV": 0.039, "slab_gap_eV": 3.433, "highest_filled_state_shares": {"O": 0.96, "Si": 0.0, "Hf": 0.04, "Al": 0.0, "Ga": 0.0}, "lowest_empty_state_shares": {"O": 0.6, "Si": 0.07, "Hf": 0.12, "Al": 0.06, "Ga": 0.14}, "threshold_shift_V": -1.719, "largest_force_left_eV_per_angstrom": 0.221, "dopants": {"Al": {"effective_coordination_number": 4.17, "oxygen_bond_angstrom": 1.783, "share_of_its_oxygens_on_Si": 0.45, "share_of_its_oxygens_on_Hf": 0.55}, "Ga": {"effective_coordination_number": 3.93, "oxygen_bond_angstrom": 1.85, "share_of_its_oxygens_on_Si": 0.29, "share_of_its_oxygens_on_Hf": 0.57}}, "Si_O_Si_bridges": 41, "oxygens_on_one_Si": 14, "O_O_bonds": 0}, "structure_from_the_learned_potentials": {"cell_angstrom": [10.5, 10.5, 29.0], "elements": "O O Si O O Si O Si Si O O O Si O O O O O O O O O O Si O O O O O Si Si O Si Si O O O O Si O O O O Si Si O Si Si Si O O Si Si O Si O O O Si O O O Si O Si O O Si O O O Si O O Hf O O O Hf O Hf O O O O O O Hf O O Hf O O O O O Hf O Hf O Hf O Hf O Hf Hf O Hf Hf Hf O Hf O O Hf O O Hf O Hf O Hf O O O O O O O O Hf Hf O Hf O O O O Hf O Hf O O O O O O O O O Al Al Al Al Ga O Ga O O O Al O Al O", "tags": "10111001000001111011110001100110010111100010001010000010110100100001101012122121121112211211112112221122221222212121212211221221111211122221121211111111111111111111", "positions_angstrom": [[6.817, 7.092, 11.343], [4.267, 9.809, 8.962], [1.751, 2.595, 10.478], [10.021, 5.184, 12.836], [1.529, 3.036, 11.996], [1.011, 0.326, 6.915], [6.202, 9.382, 7.042], [6.544, 0.041, 11.819], [4.406, 6.244, 7.384], [1.91, 1.123, 5.814], [3.037, 5.492, 7.774], [6.726, 3.792, 5.354], [10.164, 8.204, 6.802], [1.268, 6.648, 9.931], [7.648, 4.132, 13.794], [9.949, 2.987, 14.162], [8.704, 3.153, 11.686], [7.624, 4.59, 7.772], [2.407, 9.762, 10.708], [5.124, 9.841, 11.406], [3.013, 5.297, 11.59], [0.722, 1.327, 10.114], [8.337, 10.475, 8.032], [10.288, 6.881, 9.344], [7.386, 8.302, 9.081], [1.714, 3.87, 9.465], [7.776, 9.531, 11.36], [5.408, 3.419, 7.636], [9.9, 5.67, 8.338], [3.937, 9.249, 10.483], [6.562, 6.979, 12.944], [10.489, 1.35, 7.62], [3.357, 1.663, 6.34], [2.392, 6.701, 11.118], [8.288, 2.269, 6.701], [10.109, 8.67, 13.073], [3.664, 7.66, 10.753], [5.7, 5.622, 13.129], [7.788, 8.121, 10.606], [9.252, 4.658, 5.85], [2.946, 2.609, 7.621], [0.332, 9.541, 6.189], [5.83, 8.233, 13.571], [2.288, 4.052, 7.95], [7.985, 3.82, 6.382], [8.599, 2.178, 9.336], [7.667, 2.642, 10.551], [4.647, 9.438, 7.421], [2.018, 0.427, 9.656], [0.233, 6.815, 6.167], [1.908, 10.267, 8.139], [6.268, 4.406, 8.625], [8.918, 1.454, 7.939], [4.84, 5.424, 6.018], [6.075, 4.375, 14.101], [10.433, 8.205, 8.416], [1.322, 6.836, 12.408], [6.644, 3.835, 10.081], [7.622, 9.087, 7.696], [9.309, 7.279, 10.687], [4.16, 0.255, 6.568], [5.475, 5.844, 8.592], [9.066, 3.822, 13.108], [4.175, 7.852, 7.174], [10.364, 5.351, 6.806], [8.543, 8.26, 6.643], [1.026, 4.237, 6.948], [10.357, 9.246, 14.536], [8.962, 4.899, 16.183], [4.233, 2.712, 5.424], [6.73, 1.419, 11.004], [5.255, 3.833, 6.039], [7.71, 5.778, 18.877], [6.65, 0.75, 23.586], [0.496, 2.397, 18.875], [6.653, 4.249, 23.595], [1.399, 0.748, 23.586], [9.049, 2.913, 18.119], [2.694, 9.49, 23.217], [3.264, 9.488, 17.606], [5.93, 5.954, 19.542], [9.42, 2.497, 21.826], [4.738, 0.81, 19.907], [4.304, 0.104, 15.264], [5.904, 4.922, 15.605], [9.091, 7.749, 23.638], [6.698, 5.996, 21.634], [4.335, 9.396, 19.394], [4.85, 2.727, 17.515], [6.695, 9.499, 21.628], [1.624, 6.116, 19.522], [0.668, 3.769, 17.031], [2.886, 2.209, 15.937], [5.712, 9.138, 18.107], [6.699, 2.506, 21.632], [4.626, 7.784, 15.863], [9.405, 2.587, 16.084], [1.447, 5.994, 21.634], [2.697, 2.493, 23.22], [6.651, 7.751, 23.587], [4.909, 1.934, 15.666], [7.291, 7.231, 16.472], [7.946, 9.496, 23.212], [4.167, 9.492, 21.826], [0.033, 0.747, 22.112], [7.947, 2.495, 23.216], [5.191, 3.035, 14.043], [7.947, 5.996, 23.219], [2.695, 5.991, 23.221], [0.032, 7.746, 22.113], [3.84, 7.743, 23.644], [1.678, 4.737, 12.954], [3.845, 4.242, 23.646], [4.889, 6.262, 17.824], [5.281, 7.744, 22.116], [0.206, 7.676, 20.076], [4.169, 5.994, 21.833], [10.11, 9.384, 19.26], [1.398, 7.743, 23.589], [0.036, 4.247, 22.116], [5.183, 4.183, 20.006], [2.484, 4.185, 16.626], [9.091, 0.744, 23.637], [9.418, 9.498, 21.82], [5.344, 7.758, 20.11], [3.839, 0.738, 23.639], [1.449, 2.503, 21.633], [7.536, 1.871, 15.699], [0.14, 4.31, 19.796], [2.698, 4.444, 18.758], [2.05, 0.298, 16.611], [5.286, 4.246, 22.12], [1.325, 9.674, 15.09], [4.04, 2.626, 19.282], [0.254, 1.298, 16.97], [4.171, 2.496, 21.832], [1.445, 9.494, 21.63], [9.094, 4.245, 23.64], [5.28, 0.744, 22.114], [8.499, 9.164, 18.298], [9.292, 4.914, 18.228], [1.402, 4.246, 23.594], [2.356, 1.668, 18.56], [9.419, 5.996, 21.83], [2.421, 4.699, 14.721], [9.36, 10.473, 14.829], [0.765, 9.234, 17.663], [2.957, 7.549, 19.155], [6.685, 0.372, 13.373], [10.409, 0.778, 19.895], [7.177, 8.88, 17.263], [7.686, 0.37, 14.788], [5.713, 6.458, 16.306], [9.983, 7.024, 12.543], [8.59, 6.504, 15.379], [6.826, 9.691, 15.739], [0.801, 7.586, 16.825], [10.033, 7.78, 15.469], [2.331, 6.575, 16.715], [8.145, 6.849, 13.564], [5.284, 9.157, 14.964], [0.169, 6.352, 18.039], [3.616, 7.606, 17.38], [3.058, 1.666, 10.068]]}, "structure_after_r2SCAN": {"cell_angstrom": [10.5, 10.5, 29.0], "elements": "O O Si O O Si O Si Si O O O Si O O O O O O O O O O Si O O O O O Si Si O Si Si O O O O Si O O O O Si Si O Si Si Si O O Si Si O Si O O O Si O O O Si O Si O O Si O O O Si O O Hf O O O Hf O Hf O O O O O O Hf O O Hf O O O O O Hf O Hf O Hf O Hf O Hf Hf O Hf Hf Hf O Hf O O Hf O O Hf O Hf O Hf O O O O O O O O Hf Hf O Hf O O O O Hf O Hf O O O O O O O O O Al Al Al Al Ga O Ga O O O Al O Al O", "tags": "10111001000001111011110001100110010111100010001010000010110100100001101012122121121112211211112112221122221222212121212211221221111211122221121211111111111111111111", "positions_angstrom": [[6.768, 7.072, 11.357], [4.267, 9.809, 8.962], [1.711, 2.575, 10.456], [9.985, 5.128, 12.922], [1.459, 3.003, 11.963], [1.011, 0.326, 6.915], [6.202, 9.382, 7.042], [6.547, 0.009, 11.798], [4.406, 6.244, 7.384], [1.91, 1.123, 5.814], [3.037, 5.492, 7.774], [6.726, 3.792, 5.354], [10.164, 8.204, 6.802], [1.272, 6.65, 9.906], [7.609, 4.03, 13.793], [9.88, 2.802, 14.157], [8.714, 3.151, 11.683], [7.624, 4.59, 7.772], [2.413, 9.76, 10.713], [5.127, 9.812, 11.387], [2.988, 5.28, 11.568], [0.704, 1.291, 10.101], [8.337, 10.475, 8.032], [10.288, 6.881, 9.344], [7.386, 8.302, 9.081], [1.689, 3.854, 9.45], [7.777, 9.498, 11.344], [5.408, 3.419, 7.636], [9.9, 5.67, 8.338], [3.933, 9.225, 10.479], [6.498, 6.907, 12.965], [10.489, 1.35, 7.62], [3.357, 1.663, 6.34], [2.363, 6.684, 11.122], [8.288, 2.269, 6.701], [10.076, 8.626, 13.186], [3.638, 7.645, 10.755], [5.684, 5.522, 13.156], [7.76, 8.076, 10.613], [9.252, 4.658, 5.85], [2.946, 2.609, 7.621], [0.332, 9.541, 6.189], [5.721, 8.129, 13.613], [2.288, 4.052, 7.95], [7.985, 3.82, 6.382], [8.599, 2.178, 9.336], [7.673, 2.633, 10.564], [4.647, 9.438, 7.421], [2.014, 0.414, 9.66], [0.233, 6.815, 6.167], [1.908, 10.267, 8.139], [6.268, 4.406, 8.625], [8.918, 1.454, 7.939], [4.84, 5.424, 6.018], [6.052, 4.27, 14.142], [10.433, 8.205, 8.416], [1.264, 6.809, 12.386], [6.646, 3.82, 10.072], [7.622, 9.087, 7.696], [9.288, 7.25, 10.683], [4.16, 0.255, 6.568], [5.475, 5.844, 8.592], [9.042, 3.735, 13.166], [4.175, 7.852, 7.174], [10.364, 5.351, 6.806], [8.543, 8.26, 6.643], [1.026, 4.237, 6.948], [10.391, 9.184, 14.651], [8.935, 4.917, 16.094], [4.233, 2.712, 5.424], [6.739, 1.4, 11.004], [5.255, 3.833, 6.039], [7.592, 5.348, 18.835], [6.39, 0.483, 23.643], [0.524, 2.14, 18.884], [6.394, 3.982, 23.653], [1.139, 0.481, 23.644], [9.06, 2.565, 17.972], [2.435, 9.223, 23.274], [3.39, 9.127, 17.717], [5.87, 5.657, 19.618], [9.16, 2.231, 21.884], [4.68, 0.573, 20.027], [4.287, -0.062, 15.445], [5.921, 4.804, 15.65], [8.832, 7.483, 23.696], [6.438, 5.729, 21.691], [4.468, 9.196, 19.426], [5.126, 2.269, 17.682], [6.435, 9.232, 21.686], [1.385, 5.768, 19.627], [0.51, 3.491, 16.816], [3.018, 2.132, 16.128], [5.966, 9.152, 18.299], [6.44, 2.239, 21.689], [4.615, 7.573, 15.986], [9.506, 2.055, 16.038], [1.187, 5.727, 21.691], [2.437, 2.226, 23.277], [6.391, 7.484, 23.645], [5.064, 1.777, 15.771], [7.275, 7.125, 16.569], [7.687, 9.229, 23.27], [3.907, 9.225, 21.884], [-0.227, 0.48, 22.17], [7.688, 2.229, 23.274], [5.19, 2.916, 14.128], [7.688, 5.73, 23.276], [2.436, 5.724, 23.279], [-0.228, 7.48, 22.17], [3.58, 7.477, 23.701], [1.636, 4.691, 12.915], [3.585, 3.975, 23.703], [4.825, 6.005, 17.888], [5.021, 7.477, 22.174], [0.021, 7.374, 20.11], [3.91, 5.727, 21.891], [10.221, 9.162, 19.292], [1.139, 7.476, 23.646], [-0.224, 3.98, 22.174], [4.96, 3.968, 20.053], [2.304, 4.038, 16.541], [8.832, 0.477, 23.695], [9.159, 9.231, 21.878], [5.173, 7.448, 20.137], [3.58, 0.472, 23.697], [1.19, 2.236, 21.69], [7.436, 1.66, 15.698], [-0.025, 4.016, 19.756], [2.473, 3.953, 18.685], [2.255, 0.074, 16.734], [5.026, 3.979, 22.178], [1.366, 9.601, 15.145], [4.028, 2.334, 19.267], [0.404, 0.985, 17.02], [3.912, 2.229, 21.89], [1.186, 9.228, 21.687], [8.835, 3.978, 23.697], [5.021, 0.477, 22.171], [8.71, 9.013, 18.172], [9.186, 4.587, 18.046], [1.143, 3.979, 23.652], [2.37, 1.222, 18.624], [9.16, 5.73, 21.887], [2.422, 4.469, 14.606], [9.366, 10.444, 14.967], [0.929, 8.954, 17.748], [2.746, 7.053, 19.117], [6.69, 0.276, 13.355], [10.343, 0.582, 19.926], [7.277, 8.781, 17.303], [7.633, 0.186, 14.778], [5.735, 6.291, 16.44], [9.93, 6.984, 12.606], [8.542, 6.503, 15.386], [6.822, 9.487, 15.732], [0.748, 7.33, 16.901], [10.01, 7.741, 15.549], [2.261, 6.33, 16.557], [8.095, 6.833, 13.561], [5.222, 8.953, 15.092], [0.111, 6.033, 18.024], [3.503, 7.248, 17.462], [3.035, 1.663, 10.057]]}, "run_times": ["melt and quench of 2 cells with the learned potential PET-MAD, 64 runs (164 atoms): 2,020 to 6,448 s each on 4 vCPUs (AMD EPYC, Intel Xeon).", "r²SCAN relaxation, 128 runs (164 atoms): 102 to 666 s each on 16 vCPUs (AMD EPYC, Intel Xeon).", "HSE06 single point, 4 runs (164 atoms): 408 to 1,128 s each on 16 vCPUs (AMD EPYC, Intel Xeon)."]}